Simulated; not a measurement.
{"formula": "MnS2", "space_group": "Pa-3", "property": "relaxed structure and ground state", "method": {"name": "PBEsol", "program": "dft", "in_general": "The crystal is relaxed with density functional theory in a plane-wave PAW code, using PBEsol, a GGA functional, with spin. DFT starts from a learned potential's guess (PET-MAD or PET-OMat) where that lies near the starting structure, and from the starting structure too where the guess goes far. A few collinear magnetic orders are tried wherever a moment survives, and the relaxation keeps the starting symmetry unless such an order lowers it. All this is at 0 K, for perfectly ordered crystals, without zero-point energy, spin–orbit coupling, a Hubbard U or long-range dispersion forces.", "caveats": ["The ground state's runs didn't search the filling of the open d or f shell, so a state of lower energy, perhaps with a gap, may have been missed."]}, "values": {"volume_Å3_per_atom": 13.39, "density_g_per_cm3": 4.92, "formation_energy_eV_per_atom": -0.581, "band_gap_eV": 0.0, "magnetic_order": "ferromagnetic", "net_spin_moment_μB_per_formula_unit": 1.01, "largest_atomic_spin_moment_μB": 1.02}, "structure": {"cell": {"a": 5.436}, "sites": [["Mn", "4a", 0, 0, 0], ["S", "8c", 0.3804, 0.3804, 0.3804]], "relaxed_in": "PBEsol", "starting_structure": "a measured one from the Crystallography Open Database", "before_relaxation": {"space_group": "Pa-3", "cell": {"a": 6.097}, "sites": [["Mn", "4a", 0, 0, 0], ["S", "8c", 0.4012, 0.4012, 0.4012]]}}, "measured": ["The calculation began from the structure of COD 9008044 (Zeitschrift fur Kristallographie 89 182 1934)."], "notes_on_the_results": {"notes": ["Relaxed MnS₂: space group Pa-3, 12 atoms in the primitive cell, 13.39 Å³ per atom, 4.92 g/cm³", "Neighbours: Mn has 6 S at 2.26 Å [MnS₆ octahedron, angles 85 to 95°]. S has 1 S at 2.25 Å and 3 Mn at 2.26 Å. The shortest Mn–Mn distance is 3.84 Å.", "Formation energy: −0.581 eV per atom, from α-Mn (space group I-43m, taken as ferrimagnetic, unlike the real metal) and orthorhombic S₈ (space group Fddd).", "Magnetism: ferromagnetic, with a net moment of 1.01 μB per formula unit (μ₀M = 0.292 T). The moments within atomic spheres, whose radii are about 0.4 of each atom's shortest bond and so grow with it, are Mn 1.02, S −0.05 μB.", "This is the lowest state found from 18 collinear starts. On the structure relaxed from parallel spins, rougher runs with fewer k-points give the states these energies in meV per Mn, by the share of Mn–Mn pairs that are opposed: parallel, 0; 1/4 at 3.84 Å and half at 5.44 Å, +13.9; 1/3 at 3.84 Å and 1/3 at 5.44 Å, +15.3; 2/3 at 3.84 Å and none at 5.44 Å, +15.4. With each relaxed and with the full k-points, the best other state of short period lies 13.6 meV per Mn higher. An order that turns over less often, as with two layers up and two down, or unevenly, as with one spin in four, lies closer to parallel spins, at +12.9 meV per Mn with the full k-points, but isn't counted as the best other state. The list leaves out further states, from +18.5 up.", "The Mn ions lie on a symmetry axis with their d level partly filled, and no run started from a Jahn–Teller distortion that alternates from ion to ion. So PBEsol could have missed a gap that needs such a distortion, or an order of the orbitals or charges.", "Band gap (PBEsol): none, so it is a metal. The density of states at the Fermi level, averaged over about 0.1 eV, is 0.31 per eV per atom. Its spin polarisation is 96%, in favour of the minority spin. It isn't a half-metal: the majority spin has a gap of 0.38 eV, but the Fermi level lies 0.23 eV above it."]}, "run_times": {"this_calculation": ["The learned potential PET-OMat, first guess at the structure, which DFT may not use (12 atoms): 10 s on 4 vCPUs (Intel Xeon).", "PBEsol single point, 13 runs: from 2 s (12 atoms, 250 k-points, light settings) to 44 s (12 atoms, 256 k-points, spin-polarised, light settings) on 4 vCPUs, summing to 3.4 min.", "PBEsol single point, 13 runs (spin-polarised): from 3 s (24 atoms, 4×4×4 k-mesh, light settings) to 77 s (48 atoms, 256 k-points) on 16 vCPUs, summing to 5.1 min.", "PBEsol relaxation, 7 runs (spin-polarised): from 5 s (12 atoms, 250 k-points, 2 steps) to 1.8 min (48 atoms, 64 k-points, 5 steps) on 16 vCPUs, summing to 5.4 min.", "PBEsol single point with band energies, 2 runs (12 atoms, 1,024 k-points, spin-polarised): 8 s (bands at 98 k-points) and 26 s (bands at 12 k-points) on 16 vCPUs.", "Together these used 3.2 vCPU-hours."]}}